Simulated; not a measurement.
{"formula": "Sr2NF", "space_group": "Fd-3m", "property": "point defect", "of": {"defect": "interstitial H"}, "method": {"name": "HSE06 supercell at one k-point, with the atoms held where r²SCAN left them after a search in PBEsol, and corrected for its size", "program": "VASP 6.6.1, with our DFT code for the band gap and the permittivities, and pydefect 0.10.1 for the correction", "known_error": "Hydrogen's levels were 0.09 eV from measured ones on average in eight semiconductors."}, "notes": ["Charges from +1 to −1 were calculated, in a supercell of 64 atoms whose images lie 10.6 Å apart. There, at one mean-value k-point, away from Γ, VASP relaxed eleven defect structures with PBEsol, and then, with r²SCAN, the best at each charge that the defect held. A relaxation stops, often at its first step in the second functional, once it is predicted to gain under 4 meV more in the first or 8 meV in the second, and that gain is counted. One that runs out of steps may have up to 50 meV left. The size correction (after Kumagai and Oba) uses a static permittivity of 21.", "Only its likeliest places were calculated, so a lower one may have been missed. Only the nearest neighbours are listed, so longer bonds may be left out.", "The remaining notes are on the crystal's structure and ground state.", "The gap in r²SCAN is typically 20 to 30% too narrow, by our tests."], "caution": "Some of these results are doubtful; see the notes after them.", "values": {"host_band_gap_eV": 2.45, "stable_charges": [1, -1], "transition_levels": [{"charges": "+1/-1", "above_valence_band_eV": 1.47, "below_conduction_band_eV": 0.98}]}, "structure": {"origin_choice": 2, "cell": {"a": 10.644}, "sites": [["Sr", "32e", 0.2411, 0.2411, 0.2411], ["N", "16c", 0, 0, 0], ["F", "16d", 0.5, 0.5, 0.5]], "relaxed_in": "r²SCAN", "starting_structure": "a calculated one from the Open Quantum Materials Database"}, "ground_state": {"method": "r²SCAN", "program": "our DFT code", "energy_above_hull_meV_per_atom": 0, "magnetic_order": "none"}, "notes_on_the_results": {"notes": ["VASP then ran HSE06 on three of the defect's structures and on the perfect cell, with the atoms held. Those are the states that were stable in r²SCAN or might become so, and the hybrid hasn't tested any other charge. The valence-band top is the perfect cell's highest level, moved by r²SCAN's step from its k-point to the true top, and the gap of 2.4 eV is HSE06's by our DFT code.", "As the Fermi level rises through the gap, the defect's charge goes from +1 to −1. (+1/−1) lies 1.47 eV above the valence-band top and 0.98 eV below the conduction-band bottom. It takes more than one electron at once (negative U), and there the charge 0 lies 0.96 eV higher by a hydrogen-like estimate.", "Counting from the valence-band top, the study from r²SCAN's energies, in the same gap, has (+1/−1) at 1.44 eV.", "At a charge of +1, it has 1 N at 1.02 Å. At a charge of −1, it has 4 Sr at 2.45 Å and 4 F at 2.84 Å.", "HSE06 often makes so wide a gap too narrow, by a few tenths of an eV or, in the widest, by over 2 eV, so levels may lie further from one edge or both than is given, and one just inside the true gap may be missed.", "Another form of this crystal is 2 meV per atom lower, so this one may be unstable to a distortion that this supercell can't hold."]}, "run_times": {"this_property": ["Our DFT code, r²SCAN single point (16 atoms, 3×3×3 k-mesh): 6 s on 4 vCPUs (AMD EPYC).", "Our DFT code, HSE06 single point with band energies (16 atoms, 3×3×3 k-mesh, bands at 2 k-points): 37 s on 16 vCPUs (AMD EPYC).", "Our DFT code, r²SCAN single point with band energies (16 atoms, 4×4×4 k-mesh, bands at 4 k-points): 9 s on 4 vCPUs (AMD EPYC).", "Our DFT code, r²SCAN DFPT Γ-point phonons, permittivity and Born charges with their ground state (16 atoms, 4×4×4 k-mesh, further k-points of its own for the field's response): 23 s on 16 vCPUs (AMD EPYC).", "pydefect, finite-size charge corrections, 17 runs: 2 to 4 s each on 4 vCPUs, summing to 43 s.", "Its runs, timed or not, include those on the perfect crystal, and the semilocal search for the defect's structures."]}}